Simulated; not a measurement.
{"material": "amorphous SiO₂/largely crystalline HfO₂ with an oxide layer of 75% Sn and 25% Ca", "family": "dipole layers between amorphous silica and largely crystalline hafnia", "design": {"dopant": "Ca", "codopant": "Sn", "share": 75}, "added_cations_1e14_per_cm2": {"Ca": 1.81, "Sn": 5.44}, "method": "Learned potentials made this structure. NEP89 quenched the two films, and PET-MAD relaxed them, and then, with every mass set to 25 u, melted the middle of the stack at 5000 K, held it at 3200 K for 4.5 ps, cooled it to 1400 K in 9 ps and then to 100 K, and relaxed it. r²SCAN at 500 eV (PAW, Γ point, dipole correction) then relaxed it for up to 12 steps, towards 0.12 eV/Å. Atoms tagged 0 stayed where the potentials put them, and those tagged 2 moved as one body. The undoped stacks' and crystalline oxides' values were calculated beforehand in the DFT code, with the same PAW files. A threshold shift is the vacuum step of a blank, which is the same stack with a layer of HfO₂, less this stack's.", "check_against_measurements": "This method missed its check: for six elements, differences between mean shifts were 0.32 V off, where 0.25 was allowed and predicting no change gives 0.44. That supports a large change's direction, and not its size. The other quantities are unchecked. No measured shift was compared for Ca. No measured shift was compared for Sn.", "limits": "There is no silicon channel, gate metal or fixed charge, and the layer was put at the interface by hand. The potentials have no explicit long-range electrostatics. PET-MAD's energies favour large dipoles more than r²SCAN's do, so it probably exaggerates differences between layers. The slab's free faces can set its gap. The melt's height is fixed by an assumed volume for each oxide, which the added thickness mostly repeats.", "note": "This is one small glass. Its step scatters from glass to glass by 0.6 to 1.2 V, depending on the layer, so only the mean of many is a prediction. A state's shares are as the DFT code divides it among the atoms, and another division would give other shares.", "zero_of_the_shifts": "The blank only adds HfO₂ to HfO₂, which should shift nothing, yet its vacuum step lies 0.26 ± 0.05 V from that of the stack with no layer, for an unknown cause. So the zero of these shifts is unsure by about that much, and those from the blank were mostly more negative than the measured ones. This layer's mean shift is negative from the blank and positive from the stack with no layer, so the calculation doesn't show which way it moves a threshold.", "threshold_shift_of_all_cells_V": {"mean": -0.205, "standard_error": 0.081, "cells": 120, "mean_from_the_stack_with_no_layer": 0.043}, "r2SCAN": {"vacuum_step_hafnia_less_silica_eV": -0.83, "slab_gap_eV": 3.153, "highest_filled_state_shares": {"Si": 0.0, "O": 0.95, "Hf": 0.05, "Ca": 0.0, "Sn": 0.0}, "lowest_empty_state_shares": {"Si": 0.04, "O": 0.59, "Hf": 0.02, "Ca": 0.01, "Sn": 0.34}, "threshold_shift_V": -1.036, "largest_force_left_eV_per_angstrom": 0.1, "dopants": {"Ca": {"effective_coordination_number": 4.58, "oxygen_bond_angstrom": 2.316, "share_of_its_oxygens_on_Si": 0.33, "share_of_its_oxygens_on_Hf": 0.33}, "Sn": {"effective_coordination_number": 4.95, "oxygen_bond_angstrom": 2.025, "share_of_its_oxygens_on_Si": 0.41, "share_of_its_oxygens_on_Hf": 0.45}}, "Si_O_Si_bridges": 43, "oxygens_on_one_Si": 10, "O_O_bonds": 0}, "structure_from_the_learned_potentials": {"cell_angstrom": [10.5, 10.5, 29.0], "elements": "Si O O O O Si O Si O O O O O O O O Si O O O O Si Si O Si Si Si Si O O O O O O O O O Si O O O Si Si O O O Si O Si Si Si Si O O Si O O O O O O O Si Si O O Si Si O Si O O O O O O O Hf O O O O O O Hf Hf Hf Hf Hf Hf Hf O O Hf Hf Hf Hf Hf Hf Hf Hf Hf Hf O O O O O Hf O O O Hf O O Hf O O O O O O O O O O O O O Hf O O Hf O O O O O Hf O O O O O O Ca O Sn O O O O O O O O Sn Sn O O Sn O Sn Sn O Ca", "tags": "0000011001100101111111111000100010000001101111100111010010010100111111102211121211121211122221211111122122122111212211122212221222112222111221121111111111111111111111", "positions_angstrom": [[9.438, 1.567, 7.318], [3.667, 6.087, 7.477], [10.252, 8.343, 5.697], [7.912, 2.169, 7.471], [0.241, 3.894, 8.599], [0.422, 7.791, 12.132], [5.627, 8.94, 11.583], [0.986, 3.529, 7.225], [6.335, 0.138, 7.232], [6.752, 5.403, 11.416], [7.962, 9.943, 12.266], [3.45, 8.221, 9.0], [4.907, 9.695, 5.34], [1.678, 1.826, 10.809], [9.073, 8.654, 8.197], [8.785, 4.327, 12.612], [10.348, 4.82, 12.545], [6.739, 2.802, 11.471], [0.28, 4.93, 10.984], [4.344, 1.643, 11.073], [1.986, 7.609, 12.094], [5.271, 5.631, 10.759], [8.594, 1.359, 14.872], [0.722, 3.868, 13.517], [9.896, 4.809, 9.599], [6.342, 1.71, 7.587], [2.511, 9.424, 8.41], [1.383, 8.343, 5.901], [10.336, 9.044, 12.976], [2.467, 2.821, 7.348], [5.47, 8.047, 7.281], [5.261, 2.635, 6.771], [9.052, 2.255, 16.219], [9.355, 0.16, 6.537], [1.267, 4.969, 6.551], [10.402, 2.577, 6.462], [9.43, 6.233, 8.937], [3.481, 10.419, 5.752], [10.253, 1.352, 8.712], [1.663, 10.183, 9.514], [5.407, 6.483, 9.393], [2.72, 5.62, 6.231], [2.228, 3.416, 14.124], [8.551, 4.006, 10.026], [5.938, 1.97, 9.121], [4.392, 6.426, 11.842], [2.931, 1.352, 11.784], [7.583, 8.795, 5.952], [6.082, 9.27, 6.417], [5.437, 2.636, 10.489], [7.165, 8.572, 11.883], [9.146, 7.728, 9.548], [2.229, 6.995, 5.467], [10.067, 0.369, 11.09], [9.071, 9.065, 6.608], [2.196, 9.582, 5.182], [2.922, 10.291, 12.149], [1.453, 8.596, 7.507], [3.56, 4.339, 5.564], [7.837, 7.95, 10.5], [3.37, 10.364, 7.392], [10.379, 7.927, 10.597], [4.518, 7.212, 8.289], [3.714, 2.834, 6.251], [7.428, 2.359, 14.352], [10.273, 6.44, 13.014], [9.504, 10.375, 12.522], [7.704, 4.092, 11.406], [2.899, 2.345, 13.099], [0.637, 0.854, 9.997], [4.77, 4.127, 10.347], [3.457, 1.497, 5.321], [0.295, 9.896, 21.792], [3.799, 2.122, 22.0], [0.36, 1.131, 18.162], [2.11, 0.841, 19.907], [5.461, 0.81, 19.835], [7.298, 0.65, 23.38], [5.687, 3.513, 20.088], [7.294, 9.896, 21.793], [7.346, 3.762, 17.895], [5.558, 6.009, 20.01], [0.423, 3.667, 18.06], [5.546, 7.056, 23.811], [7.315, 4.965, 19.666], [3.797, 0.648, 23.379], [9.145, 2.216, 18.357], [7.291, 10.278, 19.702], [1.968, 7.534, 18.387], [2.046, 8.487, 22.276], [9.047, 3.24, 22.296], [9.045, 4.614, 23.765], [2.048, 1.8, 23.816], [9.042, 7.539, 18.39], [5.547, 8.486, 22.276], [0.323, 10.182, 19.666], [2.027, 2.35, 18.514], [5.541, 2.356, 18.417], [5.494, 7.461, 18.52], [3.757, 4.988, 19.733], [3.77, 10.179, 19.656], [7.296, 5.906, 23.39], [3.796, 5.907, 23.39], [5.516, 8.778, 20.104], [9.046, 7.055, 23.811], [5.545, 9.861, 23.743], [7.258, 6.453, 18.232], [2.044, 4.614, 23.765], [5.548, 3.238, 22.297], [3.798, 6.403, 18.276], [5.465, 7.72, 16.384], [2.656, 10.426, 15.497], [0.296, 5.906, 23.389], [1.956, 6.046, 19.88], [3.794, 4.646, 21.811], [0.297, 0.65, 23.379], [8.203, 10.394, 15.372], [8.427, 7.749, 16.067], [3.721, 8.923, 18.07], [0.295, 4.648, 21.809], [5.546, 4.615, 23.764], [7.297, 4.648, 21.81], [2.075, 8.794, 20.113], [0.297, 2.125, 22.0], [9.049, 9.859, 23.744], [2.045, 7.056, 23.809], [5.448, 2.657, 16.32], [3.797, 7.37, 21.994], [0.295, 7.369, 21.992], [9.047, 8.485, 22.276], [0.251, 8.815, 18.215], [9.032, 3.511, 20.023], [2.048, 3.239, 22.296], [9.047, 1.798, 23.818], [7.296, 7.369, 21.993], [7.298, 2.124, 22.002], [2.216, 7.411, 16.359], [9.081, 0.787, 19.896], [0.264, 4.93, 19.66], [5.549, 1.799, 23.818], [2.047, 9.861, 23.744], [9.07, 6.076, 19.891], [8.956, 8.752, 20.083], [3.792, 9.895, 21.791], [3.754, 1.174, 17.928], [4.668, 5.976, 14.134], [1.964, 3.51, 20.181], [7.44, 3.709, 15.819], [6.63, 5.281, 14.902], [2.291, 2.663, 15.61], [9.208, 4.988, 15.469], [7.32, 7.594, 13.22], [4.116, 8.106, 14.053], [0.227, 6.317, 17.997], [3.728, 3.612, 18.309], [9.632, 1.055, 13.632], [3.657, 8.757, 15.873], [8.249, 6.458, 14.555], [5.261, 10.252, 15.809], [7.306, 1.251, 18.224], [6.92, 9.155, 16.094], [7.261, 9.012, 18.097], [3.776, 8.466, 12.161], [3.939, 1.371, 15.84], [2.853, 4.844, 14.429], [0.973, 5.301, 16.049]]}, "structure_after_r2SCAN": {"cell_angstrom": [10.5, 10.5, 29.0], "elements": "Si O O O O Si O Si O O O O O O O O Si O O O O Si Si O Si Si Si Si O O O O O O O O O Si O O O Si Si O O O Si O Si Si Si Si O O Si O O O O O O O Si Si O O Si Si O Si O O O O O O O Hf O O O O O O Hf Hf Hf Hf Hf Hf Hf O O Hf Hf Hf Hf Hf Hf Hf Hf Hf Hf O O O O O Hf O O O Hf O O Hf O O O O O O O O O O O O O Hf O O Hf O O O O O Hf O O O O O O Ca O Sn O O O O O O O O Sn Sn O O Sn O Sn Sn O Ca", "tags": "0000011001100101111111111000100010000001101111100111010010010100111111102211121211121211122221211111122122122111212211122212221222112222111221121111111111111111111111", "positions_angstrom": [[9.438, 1.567, 7.318], [3.667, 6.087, 7.477], [10.252, 8.343, 5.697], [7.912, 2.169, 7.471], [0.241, 3.894, 8.599], [0.308, 7.795, 12.126], [5.495, 8.958, 11.298], [0.986, 3.529, 7.225], [6.335, 0.138, 7.232], [6.668, 5.392, 11.359], [7.841, 9.984, 12.039], [3.45, 8.221, 9.0], [4.907, 9.695, 5.34], [1.585, 1.861, 10.831], [9.073, 8.654, 8.197], [8.672, 4.338, 12.519], [10.224, 4.814, 12.494], [6.682, 2.79, 11.37], [0.219, 4.914, 10.961], [4.252, 1.713, 11.124], [1.872, 7.625, 12.071], [5.195, 5.606, 10.701], [8.382, 1.419, 14.565], [0.524, 3.804, 13.464], [9.86, 4.799, 9.569], [6.342, 1.71, 7.587], [2.511, 9.424, 8.41], [1.383, 8.343, 5.901], [10.149, 9.018, 12.964], [2.467, 2.821, 7.348], [5.47, 8.047, 7.281], [5.261, 2.635, 6.771], [8.804, 2.348, 15.876], [9.355, 0.16, 6.537], [1.267, 4.969, 6.551], [10.402, 2.577, 6.462], [9.43, 6.233, 8.937], [3.481, 10.419, 5.752], [10.253, 1.352, 8.712], [1.697, 10.217, 9.502], [5.418, 6.472, 9.358], [2.72, 5.62, 6.231], [2.0, 3.415, 14.117], [8.492, 4.012, 9.943], [5.848, 1.882, 9.106], [4.253, 6.397, 11.727], [2.836, 1.369, 11.793], [7.583, 8.795, 5.952], [6.082, 9.27, 6.417], [5.359, 2.623, 10.44], [7.021, 8.624, 11.679], [9.101, 7.716, 9.519], [2.229, 6.995, 5.467], [10.053, 0.244, 10.993], [9.071, 9.065, 6.608], [2.196, 9.582, 5.182], [2.83, 10.294, 12.052], [1.453, 8.596, 7.507], [3.56, 4.339, 5.564], [7.743, 7.918, 10.378], [3.37, 10.364, 7.392], [10.29, 7.932, 10.596], [4.518, 7.212, 8.289], [3.714, 2.834, 6.251], [7.198, 2.37, 14.007], [10.182, 6.426, 12.985], [9.38, 10.349, 12.398], [7.618, 4.087, 11.307], [2.781, 2.308, 13.173], [0.625, 0.842, 9.984], [4.714, 4.113, 10.238], [3.457, 1.497, 5.321], [0.046, 10.102, 21.375], [3.55, 2.328, 21.583], [0.104, 1.304, 17.746], [1.878, 1.036, 19.437], [5.227, 1.006, 19.474], [7.049, 0.856, 22.964], [5.441, 3.704, 19.697], [7.045, 10.102, 21.377], [7.074, 3.901, 17.521], [5.307, 6.188, 19.625], [0.162, 3.853, 17.635], [5.297, 7.263, 23.395], [7.075, 5.144, 19.271], [3.548, 0.854, 22.962], [8.902, 2.384, 17.991], [7.05, 10.452, 19.296], [1.725, 7.708, 18.012], [1.797, 8.693, 21.86], [8.798, 3.446, 21.879], [8.796, 4.82, 23.348], [1.798, 2.006, 23.399], [8.801, 7.71, 18.016], [5.297, 8.693, 21.859], [0.096, 10.382, 19.249], [1.785, 2.537, 17.997], [5.307, 2.523, 18.059], [5.258, 7.617, 18.157], [3.507, 5.15, 19.32], [3.536, 10.376, 19.246], [7.046, 6.112, 22.974], [3.546, 6.113, 22.973], [5.273, 8.973, 19.7], [8.796, 7.262, 23.394], [5.296, 10.067, 23.326], [7.017, 6.606, 17.851], [1.795, 4.82, 23.348], [5.298, 3.445, 21.88], [3.555, 6.561, 17.873], [5.25, 7.799, 16.025], [2.451, 10.548, 15.119], [0.047, 6.112, 22.972], [1.714, 6.239, 19.487], [3.545, 4.853, 21.394], [0.048, 0.856, 22.962], [8.017, 10.436, 15.028], [8.228, 7.842, 15.765], [3.496, 9.081, 17.666], [0.046, 4.854, 21.393], [5.297, 4.821, 23.348], [7.048, 4.855, 21.393], [1.845, 8.992, 19.698], [0.047, 2.331, 21.584], [8.8, 10.065, 23.327], [1.796, 7.262, 23.393], [5.22, 2.79, 15.92], [3.547, 7.576, 21.578], [0.046, 7.576, 21.576], [8.797, 8.692, 21.86], [0.014, 8.992, 17.824], [8.79, 3.704, 19.625], [1.799, 3.445, 21.879], [8.798, 2.005, 23.401], [7.047, 7.576, 21.576], [7.049, 2.33, 21.585], [1.977, 7.555, 15.966], [8.845, 0.974, 19.504], [0.03, 5.102, 19.253], [5.3, 2.005, 23.402], [1.798, 10.068, 23.328], [8.834, 6.259, 19.499], [8.697, 8.949, 19.675], [3.542, 10.101, 21.374], [3.577, 1.304, 17.539], [4.37, 6.066, 14.131], [1.718, 3.697, 19.725], [7.161, 3.727, 15.463], [6.387, 5.314, 14.555], [2.042, 2.7, 15.603], [8.928, 5.033, 15.218], [7.122, 7.709, 13.049], [4.042, 8.205, 13.79], [-0.008, 6.504, 17.616], [3.524, 3.769, 17.902], [9.494, 1.121, 13.395], [3.429, 8.891, 15.532], [7.99, 6.498, 14.33], [5.073, 10.356, 15.417], [7.063, 1.401, 17.826], [6.691, 9.229, 15.707], [7.001, 9.164, 17.702], [3.666, 8.46, 11.916], [3.778, 1.437, 15.481], [2.598, 4.862, 14.345], [0.666, 5.555, 15.679]]}, "run_times": ["melt and quench of 2 cells with the learned potential PET-MAD, 64 runs (166 atoms): 2,030 to 5,473 s each on 4 vCPUs (AMD EPYC, Intel Xeon).", "r²SCAN relaxation, 126 runs (166 atoms): 122 to 878 s each on 16 vCPUs (AMD EPYC, Intel Xeon).", "HSE06 single point, 4 runs (166 atoms): 543 to 712 s each on 16 vCPUs (AMD EPYC, Intel Xeon)."]}